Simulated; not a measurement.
{"property": "binding energies and charge levels of a defect pair", "host": "θ-Al₂O₃", "formula": "Al2O3", "space_group": "C2/m", "defect": "F on a site of O next to an interstitial H", "symbol": "F_O–H_i", "method": "The defects' values and the gaps are calculated by DFT, and not measured. The main ones are the hybrid HSE06's, with PBE0's and r²SCAN's beside them where those were obtained. The program is the DFT code, a plane-wave PAW code, at 420 eV, with one mean-value k-point in each supercell. In every functional the cell is held at r²SCAN's lattice, and the host's sites and the distances between them are r²SCAN's. At each charge r²SCAN relaxed many starts in the small cell (sites, bonds made or broken, spins and random moves), and the best of those in the main cell. HSE06 then relaxed the best few at the charges that might be stable, with further starts where a carrier might settle on one atom. PBE0, whose gap is wider, relaxed HSE06's lowest states again. Charged cells have Kumagai and Oba's correction (Phys. Rev. B 89, 195205), by our own code, with the static permittivity. Band edges are the perfect crystal's in the same functional, a hybrid's from a coarse mesh plus r²SCAN's change to a fine one, and they aren't shifted to the measured gap. As a check of the size, r²SCAN's lowest structures were relaxed again in the large cell. There is no spin–orbit coupling, dispersion term or vibrational energy. Each run's spin is collinear and fixed. Open shells with no net spin were tried only on dangling bonds in a covalent crystal, or where some moments had turned over by themselves. Holes on separate anions were mostly tried only with parallel spins, so their net spin is undecided.", "known_error": "Against 60 measured levels of pairs, most of them in Si and none a deep one in an oxide, this method's HSE06 missed by 0.09 eV on average and by at most 0.42, so close levels or spins may be in the wrong order, and 14 of the 60 came out metastable or at or beyond a band's edge. Against 18 measured binding energies HSE06 missed by 0.21 eV on average and by at most 0.74, nearly always binding too strongly. Other functionals' values weren't checked against measurements. Levels in wide-gap oxides and nitrides are probably less sure, since they move with the share of exact exchange. The large cell moved about 95% of r²SCAN's levels and bindings by 0.09 eV or less, though it tends to move a layered host's further. Searching 61 defects again, with three times the random moves, found a lower state in HSE06 for 5 of them, by 0.2 to 0.5 eV, and at 7 of 183 stable charges.", "definitions": "The two parts are nearest neighbours of their kinds of site, and an interstitial lies beside its partner or on an atom beside it. A binding energy is the separate parts' energy less the pair's, so it's positive where they attract. At a fixed charge the parts share it in the cheapest way that their counted states allow, which may leave a hole (h⁺) or an electron (e⁻) to the crystal. At a given Fermi level each has its own stable charge, and electrons come and go at that level. A neutral defect is the lowest of its neutral state and its charged ones with their carriers given to the crystal, at the band's edge or self-trapped. Each charge has the lowest sites, shape and spin that were found for it, so a level may join states on unlike sites. Levels are thermodynamic. Stable charges, structures and unlabelled values are HSE06's. A level at or just beyond an edge is of a localised state, and may lie inside the real gap, above all where HSE06's is too narrow. Another functional's values are for the same charges, from its own valence band, and may lie outside its own gap. They're left out where no such state was obtained in it, or its lowest isn't counted. A state isn't counted if a carrier has over 30% of its weight spread on the far half of the atoms, so shallow, hydrogen-like levels are missing, and such a donor or acceptor shows as charged across the gap. Nor is one in which the host breaks down at an extreme charge, by joining its anions with more holes than the parts bring or by further atoms leaving their sites, though most that have a milder charge's shape do count, as do most pairs with v_O at +2. Such states weren't searched in full. A state's energy is its cell's less the perfect cell's, with its electrons exchanged at the valence band's top and no reservoir for its atoms. Its nearest atoms are in Å from its middle. An atom's moment is the spin in its share of the cell, which can be a neighbour's dangling bond's. A small v is a vacancy.", "notes_with_values_in_HSE06_unless_they_name_another_method": [], "band_gap_eV": {"HSE06": 6.57, "PBE0": 7.32, "r2SCAN": 5.55}, "binding_energies": {"at_fixed_charge": [{"reaction": "F_O(+1) + H_i(+1) → F_O–H_i(+2)", "binding_eV": {"HSE06": -0.47, "PBE0": -0.47, "r2SCAN": -0.48, "r2SCAN_in_the_large_cell": -0.48}}, {"reaction": "F_O(+1) + H_i(-1) → F_O–H_i(0)", "binding_eV": {"HSE06": 0.95, "PBE0": 0.95, "r2SCAN": 0.96, "r2SCAN_in_the_large_cell": 0.94}}, {"reaction": "F_O(-1) + H_i(-1) → F_O–H_i(-2)", "binding_eV": {"HSE06": 0.03, "PBE0": 0.03, "r2SCAN": 0.05, "r2SCAN_in_the_large_cell": 0.09}}], "by_fermi_level_in_HSE06": [{"fermi_level": "the valence band's top", "reaction": "F_O(+1) + H_i(+1) → F_O–H_i(+2)", "binding_eV": {"HSE06": -0.47}}, {"fermi_level": "mid-gap", "reaction": "F_O(+1) + H_i(+1) → F_O–H_i(+2)", "binding_eV": {"HSE06": -0.47}}, {"fermi_level": "the conduction band's bottom", "reaction": "F_O(-1) + H_i(-1) → F_O–H_i(-2)", "binding_eV": {"HSE06": 0.03}}], "between_neutral_defects_in_HSE06": {"binding_eV": {"HSE06": 4.01}, "with_their_carriers_in_the_crystal": []}}, "stable_charges_in_HSE06": [2, 0, -2], "charge_transition_levels": [{"transition": "(+2/0)", "above_valence_band_eV": {"HSE06": 3.63, "PBE0": 4.03, "r2SCAN": 2.74, "r2SCAN_in_the_large_cell": 2.74}, "below_conduction_band_in_HSE06_eV": 2.93}, {"transition": "(0/-2)", "above_valence_band_eV": {"HSE06": 6.54, "PBE0": 6.93, "r2SCAN": 5.75, "r2SCAN_in_the_large_cell": 5.72}, "below_conduction_band_in_HSE06_eV": 0.03}], "levels_of_metastable_charges_between": [{"transition": "(+2/+1)", "above_valence_band_eV": {"HSE06": 4.82, "r2SCAN": 3.8}, "below_conduction_band_in_HSE06_eV": 1.75}, {"transition": "(+1/0)", "above_valence_band_eV": {"HSE06": 2.45, "r2SCAN": 1.68}, "below_conduction_band_in_HSE06_eV": 4.12}, {"transition": "(-1/-2)", "above_valence_band_eV": {"HSE06": 6.12, "r2SCAN": 5.4}, "below_conduction_band_in_HSE06_eV": 0.45}], "parts_alone": {"F_O": {"stable_charges_in_HSE06": [1, -1], "charge_transition_levels": [{"transition": "(+1/-1)", "above_valence_band_eV": {"HSE06": 6.08, "PBE0": 6.48, "r2SCAN": 5.29, "r2SCAN_in_the_large_cell": 5.29}, "below_conduction_band_in_HSE06_eV": 0.48}], "levels_of_metastable_charges_between": [{"transition": "(+1/0)", "above_valence_band_eV": {"HSE06": 6.33, "PBE0": 6.73, "r2SCAN": 5.46, "r2SCAN_in_the_large_cell": 5.45}, "below_conduction_band_in_HSE06_eV": 0.24}, {"transition": "(0/-1)", "above_valence_band_eV": {"HSE06": 5.83, "PBE0": 6.23, "r2SCAN": 5.13, "r2SCAN_in_the_large_cell": 5.13}, "below_conduction_band_in_HSE06_eV": 0.73}]}, "H_i": {"stable_charges_in_HSE06": [1, -1], "charge_transition_levels": [{"transition": "(+1/-1)", "above_valence_band_eV": {"HSE06": 4.34, "PBE0": 4.74, "r2SCAN": 3.46, "r2SCAN_in_the_large_cell": 3.46}, "below_conduction_band_in_HSE06_eV": 2.23}], "levels_of_metastable_charges_between": [{"transition": "(+1/0)", "above_valence_band_eV": {"HSE06": 5.41, "r2SCAN": 4.41}, "below_conduction_band_in_HSE06_eV": 1.15}, {"transition": "(0/-1)", "above_valence_band_eV": {"HSE06": 3.27, "r2SCAN": 2.51}, "below_conduction_band_in_HSE06_eV": 3.3}]}}, "states": [{"method": "HSE06", "charge": 2, "stable_for_fermi_levels_eV": [0.0, 3.63], "net_spin_μB": 0, "structure": "One F lies on a 3-fold site of O, with 3 Al at 1.81 to 2.18 Å and 1 H at 2.34 Å. One H lies between the sites, with 1 O at 0.97 Å. Those two atoms are 2.34 Å apart.", "energy_eV": {"HSE06": -261.701}, "of_which_Kumagai_Oba_correction_eV": 0.795, "nearest_atoms": ["F 0.70 -0.86 -0.37", "H -0.70 0.86 0.37", "O -1.62 0.60 0.54", "Al 1.21 -0.90 1.37", "O 0.68 1.95 -0.49", "Al 1.08 0.66 -1.78", "Al 1.06 -2.47 -1.79", "Al -2.21 0.56 -1.21", "Al 1.18 2.05 1.21", "O -0.18 2.00 2.40", "Al -2.05 2.11 1.90"], "next_state_found": {"method": "HSE06", "higher_by_eV": {"HSE06": 0.27}, "net_spin_μB": 0, "structure": "One F lies on a 3-fold site of O, with 3 Al at 1.81 to 2.12 Å and 1 H at 2.35 Å. One H lies between the sites, with 1 O at 1.03 Å. Those two atoms are 2.35 Å apart."}}, {"method": "HSE06", "charge": 1, "stable_for_fermi_levels_eV": null, "net_spin_μB": 1, "structure": "One F lies on a 3-fold site of O, with 3 Al at 1.86 to 2.13 Å and 1 H at 2.19 Å. One H lies between the sites, with 1 O at 1.44 Å. Those two atoms are 2.19 Å apart. Its largest moments, in μB, are 0.50 on H and 0.22 on O.", "energy_eV": {"HSE06": -256.882}, "of_which_Kumagai_Oba_correction_eV": 0.209}, {"method": "HSE06", "charge": 0, "stable_for_fermi_levels_eV": [3.63, 6.54], "net_spin_μB": 0, "structure": "One F lies on a 3-fold site of O, with 3 Al at 1.87 to 2.12 Å and 1 H at 2.12 Å. One H lies between the sites, with 2 Al at 1.61 to 1.69 Å. Those two atoms are 2.12 Å apart.", "energy_eV": {"HSE06": -254.431}, "of_which_Kumagai_Oba_correction_eV": 0, "nearest_atoms": ["F 0.31 0.76 -0.67", "H -0.31 -0.76 0.67", "Al 0.60 0.44 1.22", "Al 0.57 -2.14 1.05", "Al 0.59 2.17 -1.86", "O -2.38 -0.85 0.60", "Al 0.58 -0.96 -1.87", "O 0.30 -2.36 -0.71", "O 1.75 -0.86 1.46", "O -0.70 0.64 2.45", "O -0.69 -2.32 2.38", "O 0.71 0.60 -3.09", "O 2.39 2.06 -1.44"], "next_state_found": {"method": "HSE06", "higher_by_eV": {"HSE06": 0.08}, "net_spin_μB": 0, "structure": "One H lies between the sites, with 2 Al at 1.58 Å. One F lies on a 3-fold site of O, with 3 Al at 1.83 to 1.96 Å and 1 H at 2.13 Å. Those two atoms are 2.13 Å apart."}}, {"method": "HSE06", "charge": -1, "stable_for_fermi_levels_eV": null, "net_spin_μB": 1, "structure": "One F lies 0.34 Å from a 3-fold site of O, with 3 Al at 1.88 to 2.02 Å, 1 H at 2.05 Å and 1 O at 2.42 Å. One H lies between the sites, with 2 Al at 1.65 to 1.66 Å. Those two atoms are 2.05 Å apart. Its largest moments, in μB, are 0.33 on Al.", "energy_eV": {"HSE06": -247.465}, "of_which_Kumagai_Oba_correction_eV": 0.171}, {"method": "HSE06", "charge": -2, "stable_for_fermi_levels_eV": [6.54, 6.57], "net_spin_μB": 0, "structure": "One F lies between the sites, with 2 Al at 1.78 to 1.85 Å, 1 H at 2.12 Å and 3 O at 2.22 to 2.32 Å. One H lies between the sites, with 2 Al at 1.65 to 1.66 Å. A 3-fold site of O is empty, 1.83 Å from the F and 1.78 Å from the H. Those two atoms are 2.12 Å apart.", "energy_eV": {"HSE06": -241.347}, "of_which_Kumagai_Oba_correction_eV": 0.724, "nearest_atoms": ["F 0.15 -0.91 0.74", "H -0.96 0.45 -0.46", "Al 1.18 0.46 1.22", "Al -1.97 -0.83 -0.75", "Al -1.93 1.76 -0.76", "Al 1.12 1.83 -1.25", "Al 1.17 -2.32 1.35", "Al 1.16 -1.10 -1.50", "O 0.99 -2.60 -0.40", "O -1.70 1.98 0.99", "O -0.67 -1.08 -2.08", "O -0.67 1.96 -2.10", "O -3.10 0.48 -1.17", "O -2.10 -1.01 1.02", "O 2.25 -0.95 1.72", "O -0.10 0.51 2.69", "O -0.11 -2.46 2.68", "O 1.29 0.41 -2.77"], "next_state_found": {"method": "HSE06", "higher_by_eV": {"HSE06": 0.19}, "net_spin_μB": 0, "structure": "One F lies between the sites, with 2 Al at 1.80 to 1.81 Å, 1 H at 2.18 Å and 6 O at 2.26 to 2.35 Å. One H lies between the sites, with 2 Al at 1.65 to 1.68 Å. A 3-fold site of O is empty, 3.35 Å from the F and 1.92 Å from the H. Those two atoms are 2.18 Å apart."}}, {"method": "HSE06", "charge": -3, "stable_for_fermi_levels_eV": null, "net_spin_μB": 1, "structure": "One F lies between the sites, with 2 Al at 1.79 to 1.82 Å, 1 H at 2.13 Å and 3 O at 2.25 to 2.30 Å. One H lies between the sites, with 2 Al at 1.67 Å. A 3-fold site of O is empty, 1.86 Å from the F and 1.75 Å from the H. Those two atoms are 2.13 Å apart. Of the host's other atoms, these have drawn together: Al–Al from 3.19 to 2.60 Å. Its largest moments, in μB, are 0.20 on Al, 0.15 on Al and 0.11 on Al.", "energy_eV": {"HSE06": -233.951}, "of_which_Kumagai_Oba_correction_eV": 1.632}], "search": {"charges_tried": [-4, -3, -2, -1, 0, 1, 2], "r2SCAN_relaxations_in_the_small_cell": 462, "r2SCAN_relaxations_in_the_main_cell": 52, "HSE06_relaxations": 20}, "host_crystal": {"lattice": "relaxed in r²SCAN", "primitive_cell_Å": ["0.0000 2.9092 0.0000", "-1.3529 0.0000 5.4543", "5.9033 -1.4546 -0.0127"], "atoms_Å": ["Al 0.6674 0.0000 1.6106", "Al 3.8830 1.4546 3.8310", "Al 3.7904 0.0000 0.9883", "Al 0.7599 1.4546 4.4533", "O 1.0732 0.0000 3.3170", "O 3.4771 1.4546 2.1246", "O 1.9574 0.0000 0.3608", "O 2.5929 1.4546 5.0808", "O 4.8216 0.0000 4.1177", "O -0.2713 1.4546 1.3239"], "static_permittivity_in_r2SCAN_xx_yy_zz": [8.1, 8.5, 8.4], "supercells": {"small": {"atoms": 100, "nearest_image_Å": 10.2}, "main": {"atoms": 190, "nearest_image_Å": 12.9, "matrix": [[4, -1, 0], [1, -1, -2], [3, 2, 1]], "k_point": [0.188, 0.353, 0.25]}, "large": {"atoms": 380, "nearest_image_Å": 16.2}}}, "run_times": ["search of many r²SCAN relaxations, four at a time, in the small cell, 11 runs (100 to 101 atoms): 672 to 1,543 s each on 16 vCPUs (AMD EPYC).", "r²SCAN relaxation, in the main cell, 53 runs: 33 to 273 s each on 8 vCPUs (AMD EPYC).", "HSE06 band edges, in the primitive cell (10 atoms): 11 s on 32 vCPUs (AMD EPYC).", "r²SCAN band edges, in the primitive cell, 2 runs (10 atoms): 6 to 38 s each on 32 vCPUs (AMD EPYC).", "HSE06 relaxation, in the main cell, 21 runs: 5 to 19 s each on one H100.", "r²SCAN relaxation, in the large cell, 4 runs: 4 to 6 s each on one H100.", "PBE0 relaxation, in the main cell, 4 runs: 5 to 6 s each on one H100.", "PBE0 band edges, in the primitive cell (10 atoms): 12 s on 32 vCPUs (AMD EPYC)."]}